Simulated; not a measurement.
{"material": "AgTa₀.₂₅Nb₀.₇₅O₃/Sr₀.₅Pb₀.₅TiO₃ on GdScO₃(001)", "family": "junctions of perovskite oxides", "design": {"substrate": "GdScO3", "face": "001", "first": "AgTa0.25Nb0.75O3", "second": "Sr0.5Pb0.5TiO3"}, "junction": "AgTa₀.₂₅Nb₀.₇₅O₃/Sr₀.₅Pb₀.₅TiO₃ on GdScO₃(001)", "structure": "perovskite", "substrate": "GdScO₃", "face": "(001)", "method": {"program": "dft", "version": "0.2.0 for most permittivities and relaxations of superlattices", "settings": "PAW at 520 eV. Each layer is relaxed in r²SCAN as a strained bulk crystal. Its band edges are those of a dielectric-dependent hybrid, which is PBE0 with its share of exact exchange set once to the inverse of the layer's electronic permittivity in r²SCAN. r²SCAN adds the shifts from a finer k-mesh and from spin–orbit coupling. The potentials at the atoms of an r²SCAN superlattice line up the two layers, whose middles are held while the interfaces relax, and the barriers are the mean of its two interfaces'."}, "check_against_measurements": {"summary": "The barrier for holes was compared with five measured junctions (Schafranek et al., 2011; Treske et al., 2015; Baniecki et al., 2017; Kim et al., 2019; Hoffmann et al., 2026), which are too few for a verdict. Two of the five are photoemission values that their authors think 0.3 and 0.4 eV too small, and two more junctions were left out since laboratories disagree. Its mean error was 0.58 eV in a value, more than the measured values' mean size of 0.34 eV, and 0.43 eV in a change between two junctions, which beats predicting no change (0.73 eV) only through one of the five. Two barriers calculated as 1.1 eV were measured as 0.16 and 0.30 eV, and one calculated as −0.54 eV as 0.15 eV. HSE06, which hadn't been chosen beforehand, did better on the same five, with 0.37 eV in a value and 0.16 eV in a change. The barrier for electrons did worse than predicting no change, with a mean error of 1.2 eV on six junctions, whose values were derived from valence offsets and gaps, or from tunnelling fits that their authors call underestimates (Kim et al., 2017 and 2019; Cho et al., 2021). Alloys and the gaps are unchecked.", "properties": {"barrier for holes": {"bar": "missed, with too few cases, an error in a change of 0.43 eV, against a bar of 0.35 and 0.73 for predicting no change, and an error in a value of 0.58 eV, against a bar of 0.17", "least_change_taken_as_resolved": "0.75 eV"}}, "failed": {"barrier for electrons": "an error in a change of 0.83 eV, against a bar of 0.13 and 0.27 for predicting no change"}}, "warnings": "An alloy is one small ordered cell, the interfaces are undoped, and the atoms don't vibrate. Whether a layer could be grown, or would relax its strain, separate or take another structure, is untested. Each bulk layer keeps a centre of inversion, so a ferroelectric is calculated unpolarised. The superlattice's free planes can polarise. In five junctions with a titanate, barring their moves in the plane changed the r²SCAN line-up by up to 0.05 eV. Relaxed in the DFT code's r²SCAN, eleven alloys' lattice constants lay from 0.1% below to 0.8% above the interpolated ones, so an alloy's strains can be out by that much. Two B cations in equal amounts are in rock-salt order, whose gap may be far from a random alloy's. The layers share an AO plane at one interface and a BO₂ plane at the other, and the barriers are the mean of the two. Those planes leave no charge even where the cations' valences differ, so any electron gas is left out.", "definitions": "The barrier for electrons is the second layer's conduction edge less the first's, and that for holes is the first's valence edge less the second's. Of the four methods, the last is the result, and the only one that the check against measurements speaks of. The substrate only sets the lattice in the plane. Strain is positive under tension, against a lattice that in an alloy is interpolated linearly between calculated ones.", "barriers_from_the_first_layer_into_the_second_eV": {"r²SCAN": {"electrons": 0.384, "holes": -0.186}, "HSE06": {"electrons": 0.588, "holes": -0.588}, "dielectric-dependent hybrid": {"electrons": 0.507, "holes": -0.393}, "that hybrid with spin–orbit coupling": {"electrons": 0.49, "holes": -0.292}}, "calculated_alignment": "staggered (type II)", "layers": [{"material": "AgTa₀.₂₅Nb₀.₇₅O₃", "is_an_ordered_model_of_an_alloy": true, "strains_along_the_cell_vectors_in_the_plane_percent": [0.83, 0.83], "principal_strains_in_the_plane_percent": [0.83, 0.83], "strain_along_the_growth_percent": -0.5, "mean_bonds_A": {"Ta–O": 1.995, "Nb–O": 1.998}, "mean_B_O_B_angles_degrees": {"in the plane": 162.6, "across the plane": 159.5}, "electronic_permittivity_r2scan": 6.77, "share_of_exact_exchange": 0.148, "orbitals_of_the_edges_r2scan": {"valence": {"O 2p": 0.445, "Ag 4d": 0.551}, "conduction": {"Ta 5d": 0.033, "Nb 4d": 0.95, "Ag 4d": 0.012}}, "gap_eV": {"r²SCAN": 1.646, "HSE06": 2.663, "dielectric-dependent hybrid": 2.517, "that hybrid with spin–orbit coupling": 2.403}, "structure_before_relaxing_A": {"symbols": ["O", "O", "O", "O", "O", "O", "O", "O", "O", "O", "O", "O", "Ta", "Nb", "Nb", "Nb", "Ag", "Ag", "Ag", "Ag"], "cell": [[5.601, 0.0, 0.0], [0.0, 5.601, 0.0], [0.0, 0.0, 7.817224]], "positions": [[1.260225, 1.540275, -0.19543], [4.060725, 1.260225, 0.19543], [1.540275, 4.340775, -0.19543], [4.340775, 4.060725, 0.19543], [0.280052, 0.0, 1.954306], [2.520448, 2.8005, 1.954306], [1.540275, 1.260225, 4.104042], [4.340775, 1.540275, 3.713183], [1.260225, 4.060725, 4.104042], [4.060725, 4.340775, 3.713183], [-0.280052, 0.0, 5.862918], [3.080552, 2.8005, 5.862918], [0.0, 0.0, 0.0], [2.8005, 2.8005, 0.0], [0.0, 0.0, 3.908612], [2.8005, 2.8005, 3.908612], [2.8005, 0.0, 1.954306], [0.0, 2.8005, 1.954306], [2.8005, 0.0, 5.862918], [0.0, 2.8005, 5.862918]]}, "structure_after_relaxing_A": {"symbols": ["O", "O", "O", "O", "O", "O", "O", "O", "O", "O", "O", "O", "Ta", "Nb", "Nb", "Nb", "Ag", "Ag", "Ag", "Ag"], "cell": [[5.601, 0.0, 0.0], [0.0, 5.601, 0.0], [0.001233, 0.12567, 7.816557]], "positions": [[1.280487, 1.641764, 7.569408], [4.083209, 1.281845, 0.244389], [1.519024, 4.444825, 7.572168], [4.321746, 4.084906, 0.247149], [0.353408, 0.031211, 1.953303], [2.447134, 2.828235, 1.953677], [1.532844, 1.334144, 4.154659], [4.333211, 1.592179, 3.663486], [1.269022, 4.134491, 4.153071], [4.069389, 4.392526, 3.661898], [5.248825, 0.094459, 5.863254], [3.155099, 2.898434, 5.86288], [-0.0, 0.0, -0.0], [2.8005, 2.8005, 0.0], [0.000617, 0.062835, 3.908279], [2.801117, 2.863335, 3.908279], [2.80686, 0.032527, 1.95613], [-0.002363, 2.834201, 1.957276], [2.795373, 0.093143, 5.860428], [0.003596, 2.892469, 5.859281]]}}, {"material": "Sr₀.₅Pb₀.₅TiO₃", "is_an_ordered_model_of_an_alloy": true, "strains_along_the_cell_vectors_in_the_plane_percent": [1.03, 1.03], "principal_strains_in_the_plane_percent": [1.03, 1.03], "strain_along_the_growth_percent": -0.75, "mean_bonds_A": {"Ti–O": 1.972}, "mean_B_O_B_angles_degrees": {"in the plane": 174.3, "across the plane": 172.1}, "electronic_permittivity_r2scan": 6.55, "share_of_exact_exchange": 0.153, "orbitals_of_the_edges_r2scan": {"valence": {"O 2p": 0.744, "Pb 6s": 0.254}, "conduction": {"O 2p": 0.005, "Ti 3d": 0.994}}, "gap_eV": {"r²SCAN": 1.844, "HSE06": 2.663, "dielectric-dependent hybrid": 2.631, "that hybrid with spin–orbit coupling": 2.601}, "structure_before_relaxing_A": {"symbols": ["O", "O", "O", "O", "O", "O", "O", "O", "O", "O", "O", "O", "Ti", "Ti", "Ti", "Ti", "Sr", "Pb", "Sr", "Pb"], "cell": [[5.601, 0.0, 0.0], [0.0, 5.601, 0.0], [0.0, 0.0, 7.792031]], "positions": [[1.260225, 1.540275, -0.194811], [4.060725, 1.260225, 0.194811], [1.540275, 4.340775, -0.194811], [4.340775, 4.060725, 0.194811], [0.280036, 0.0, 1.948008], [2.520464, 2.8005, 1.948008], [1.260225, 1.540275, 4.090826], [4.060725, 1.260225, 3.701205], [1.540275, 4.340775, 4.090826], [4.340775, 4.060725, 3.701205], [-0.280036, 0.0, 5.844023], [3.080536, 2.8005, 5.844023], [0.0, 0.0, 0.0], [2.8005, 2.8005, 0.0], [0.0, 0.0, 3.896015], [2.8005, 2.8005, 3.896015], [2.8005, 0.0, 1.948008], [0.0, 2.8005, 1.948008], [2.8005, 0.0, 5.844023], [0.0, 2.8005, 5.844023]]}, "structure_after_relaxing_A": {"symbols": ["O", "O", "O", "O", "O", "O", "O", "O", "O", "O", "O", "O", "Ti", "Ti", "Ti", "Ti", "Sr", "Pb", "Sr", "Pb"], "cell": [[5.601, 0.0, 0.0], [0.0, 5.601, 0.0], [0.0, 0.0, 7.781501]], "positions": [[1.415335, 1.385248, 7.68169], [4.184633, 1.384196, 0.094103], [1.416367, 4.216804, 7.687398], [4.185665, 4.215752, 0.099811], [0.138216, 0.004027, 1.945375], [2.670181, 2.796496, 1.945375], [1.415335, 1.385248, 3.990561], [4.184633, 1.384196, 3.796647], [1.416367, 4.216804, 3.984854], [4.185665, 4.215752, 3.79094], [5.462784, -0.004027, 5.836126], [2.930819, 2.804504, 5.836126], [0.0, -0.0, 0.0], [2.8005, 2.8005, 0.0], [0.0, -0.0, 3.890751], [2.8005, 2.8005, 3.890751], [2.792752, 0.000651, 1.945375], [-0.021532, 2.801049, 1.945375], [2.808248, -0.000651, 5.836126], [0.021532, 2.799951, 5.836126]]}}], "superlattice": {"thicknesses_A": {"AgTa₀.₂₅Nb₀.₇₅O₃": 21.5, "Sr₀.₅Pb₀.₅TiO₃": 25.3}, "atoms_held": [1, 3, 6, 8, 11, 14, 17, 20, 23, 26, 29, 31, 34, 36, 39, 42, 45, 48, 51, 53, 56, 59, 63, 66, 70, 73, 76, 79, 82, 85, 89, 92, 95, 98, 102, 105, 108, 111, 115, 118], "structure_before_relaxing_A": {"symbols": ["O", "O", "O", "O", "O", "O", "O", "O", "O", "O", "O", "O", "O", "O", "O", "O", "O", "O", "O", "O", "O", "O", "O", "O", "O", "O", "O", "O", "O", "O", "O", "O", "O", "Ta", "Ta", "Ta", "Nb", "Nb", "Nb", "Nb", "Nb", "Nb", "Nb", "Nb", "Ag", "Ag", "Ag", "Ag", "Ag", "Ag", "Ag", "Ag", "Ag", "Ag", "Ag", "O", "O", "O", "O", "O", "O", "O", "O", "O", "O", "O", "O", "O", "O", "O", "O", "O", "O", "O", "O", "O", "O", "O", "O", "O", "O", "O", "O", "O", "O", "O", "O", "O", "O", "O", "O", "O", "O", "O", "Ti", "Ti", "Ti", "Ti", "Ti", "Ti", "Ti", "Ti", "Ti", "Ti", "Ti", "Ti", "Ti", "Sr", "Sr", "Sr", "Pb", "Pb", "Pb", "Sr", "Sr", "Sr", "Sr", "Pb", "Pb", "Pb"], "cell": [[5.601, 0.0, 0.0], [0.0, 5.601, 0.0], [0.003391, 0.345592, 46.78541]], "positions": [[1.282645, 1.861687, 46.538261], [1.280487, 1.641764, 7.569408], [1.28172, 1.767434, 15.385965], [4.084442, 1.407515, 8.060946], [4.085675, 1.533185, 15.877503], [1.521182, 4.664748, 46.541021], [1.519024, 4.444825, 7.572168], [1.520257, 4.570495, 15.388725], [4.322979, 4.210576, 8.063706], [4.324212, 4.336246, 15.880263], [0.353408, 0.031211, 1.953303], [0.354641, 0.156881, 9.76986], [0.355874, 0.282551, 17.586417], [2.447134, 2.828235, 1.953677], [2.448367, 2.953905, 9.770234], [2.4496, 3.079575, 17.586791], [1.532844, 1.334144, 4.154659], [1.534077, 1.459814, 11.971216], [1.53531, 1.585484, 19.787773], [4.333211, 1.592179, 3.663486], [4.334444, 1.717849, 11.480043], [4.335677, 1.843519, 19.2966], [1.269022, 4.134491, 4.153071], [1.270255, 4.260161, 11.969628], [1.271488, 4.385831, 19.786185], [4.069389, 4.392526, 3.661898], [4.070622, 4.518196, 11.478455], [4.071855, 4.643866, 19.295012], [5.248825, 0.094459, 5.863254], [5.250058, 0.220129, 13.679811], [3.155099, 2.898434, 5.86288], [3.156332, 3.024104, 13.679437], [3.157565, 3.149774, 21.495994], [-0.0, 0.0, -0.0], [0.001233, 0.12567, 7.816557], [0.002466, 0.25134, 15.633114], [2.801733, 2.92617, 7.816557], [2.802966, 3.05184, 15.633114], [0.000617, 0.062835, 3.908279], [0.00185, 0.188505, 11.724836], [0.003083, 0.314175, 19.541393], [2.801117, 2.863335, 3.908279], [2.80235, 2.989005, 11.724836], [2.803583, 3.114675, 19.541393], [2.80686, 0.032527, 1.95613], [2.808093, 0.158197, 9.772687], [2.809326, 0.283867, 17.589244], [5.598637, 2.834201, 1.957276], [5.59987, 2.959871, 9.773833], [5.601103, 3.085541, 17.59039], [2.795373, 0.093143, 5.860428], [2.796606, 0.218813, 13.676985], [0.003596, 2.892469, 5.859281], [0.004829, 3.018139, 13.675838], [0.006062, 3.143809, 21.492395], [1.418726, 1.73084, 23.341096], [1.418726, 1.73084, 31.122597], [1.418726, 1.730841, 38.904098], [4.188024, 1.729788, 23.53501], [4.188024, 1.729788, 31.316511], [4.188024, 1.729788, 39.098012], [4.184633, 1.384196, 0.094103], [1.419758, 4.562396, 23.346804], [1.419758, 4.562396, 31.128305], [1.419758, 4.562396, 38.909806], [4.189056, 4.561345, 23.540718], [4.189056, 4.561345, 31.322219], [4.189056, 4.561345, 39.10372], [4.185665, 4.215752, 0.099811], [0.141607, 0.34962, 25.386282], [0.141607, 0.34962, 33.167783], [0.141607, 0.34962, 40.949284], [2.673572, 3.142088, 25.386282], [2.673572, 3.142089, 33.167783], [2.673572, 3.142088, 40.949284], [1.418726, 1.73084, 27.431468], [1.418726, 1.730841, 35.212969], [1.418726, 1.73084, 42.99447], [4.188024, 1.729788, 27.237554], [4.188024, 1.729789, 35.019055], [4.188024, 1.729788, 42.800556], [1.419758, 4.562396, 27.425761], [1.419758, 4.562396, 35.207262], [1.419758, 4.562396, 42.988763], [4.189056, 4.561345, 27.231847], [4.189056, 4.561345, 35.013348], [4.189056, 4.561345, 42.794849], [5.466175, 0.341565, 21.495532], [5.466175, 0.341565, 29.277033], [5.466175, 0.341565, 37.058534], [5.466175, 0.341565, 44.840035], [2.93421, 3.150096, 29.277033], [2.93421, 3.150096, 37.058534], [2.93421, 3.150096, 44.840035], [0.003391, 0.345593, 23.440907], [0.003391, 0.345593, 31.222408], [0.003391, 0.345593, 39.003909], [2.803891, 3.146092, 23.440907], [2.803891, 3.146092, 31.222408], [2.803891, 3.146093, 39.003909], [2.8005, 2.8005, -0.0], [0.003391, 0.345593, 27.331658], [0.003391, 0.345593, 35.113159], [0.003391, 0.345593, 42.89466], [2.803891, 3.146092, 27.331658], [2.803891, 3.146092, 35.113159], [2.803891, 3.146093, 42.89466], [2.796143, 0.346244, 25.386282], [2.796143, 0.346244, 33.167783], [2.796143, 0.346244, 40.949284], [5.582859, 3.146642, 25.386282], [5.582859, 3.146641, 33.167783], [5.582859, 3.146642, 40.949284], [2.811639, 0.344942, 21.495532], [2.811639, 0.344942, 29.277033], [2.811639, 0.344942, 37.058534], [2.811639, 0.344942, 44.840035], [0.024923, 3.145544, 29.277033], [0.024923, 3.145543, 37.058534], [0.024923, 3.145543, 44.840035]]}, "structure_after_relaxing_A": {"symbols": ["O", "O", "O", "O", "O", "O", "O", "O", "O", "O", "O", "O", "O", "O", "O", "O", "O", "O", "O", "O", "O", "O", "O", "O", "O", "O", "O", "O", "O", "O", "O", "O", "O", "Ta", "Ta", "Ta", "Nb", "Nb", "Nb", "Nb", "Nb", "Nb", "Nb", "Nb", "Ag", "Ag", "Ag", "Ag", "Ag", "Ag", "Ag", "Ag", "Ag", "Ag", "Ag", "O", "O", "O", "O", "O", "O", "O", "O", "O", "O", "O", "O", "O", "O", "O", "O", "O", "O", "O", "O", "O", "O", "O", "O", "O", "O", "O", "O", "O", "O", "O", "O", "O", "O", "O", "O", "O", "O", "O", "Ti", "Ti", "Ti", "Ti", "Ti", "Ti", "Ti", "Ti", "Ti", "Ti", "Ti", "Ti", "Ti", "Sr", "Sr", "Sr", "Pb", "Pb", "Pb", "Sr", "Sr", "Sr", "Sr", "Pb", "Pb", "Pb"], "cell": [[5.601, 0.0, 0.0], [0.0, 5.601, 0.0], [0.003391, 0.345592, 46.78541]], "positions": [[1.400178, 1.735758, 46.612201], [1.280487, 1.641764, 7.569408], [1.246966, 1.809775, 15.422597], [4.084442, 1.407515, 8.060946], [4.038264, 1.504574, 15.894901], [1.388026, 4.543633, 46.596287], [1.519024, 4.444825, 7.572168], [1.549361, 4.611061, 15.365313], [4.322979, 4.210576, 8.063706], [4.375424, 4.299807, 15.850903], [0.271635, -0.045468, 1.998839], [0.354641, 0.156881, 9.76986], [0.323214, 0.220846, 17.579224], [2.517907, 2.791804, 1.962562], [2.448367, 2.953905, 9.770234], [2.478714, 3.186876, 17.584481], [1.605533, 1.268041, 4.14086], [1.534077, 1.459814, 11.971216], [1.663053, 1.50626, 19.673934], [4.444446, 1.714858, 3.68239], [4.334444, 1.717849, 11.480043], [4.426076, 1.940682, 19.29384], [1.18144, 4.072242, 4.15463], [1.270255, 4.260161, 11.969628], [1.233985, 4.350355, 19.844518], [3.949397, 4.519118, 3.691656], [4.070622, 4.518196, 11.478455], [3.975625, 4.78574, 19.438056], [5.241833, 0.088073, 5.870905], [5.250058, 0.220129, 13.679811], [3.13699, 2.888265, 5.862391], [3.156332, 3.024104, 13.679437], [3.066842, 3.080611, 21.477778], [0.076062, -0.000149, 0.070823], [0.001233, 0.12567, 7.816557], [-0.024207, 0.392215, 15.6375], [2.801733, 2.92617, 7.816557], [2.820923, 3.211083, 15.627524], [0.02227, 0.283757, 3.950626], [0.00185, 0.188505, 11.724836], [0.012094, 0.163536, 19.558469], [2.762291, 3.087672, 3.894601], [2.80235, 2.989005, 11.724836], [2.856593, 2.969373, 19.5298], [2.851882, 0.164063, 1.920726], [2.808093, 0.158197, 9.772687], [2.776792, 0.292311, 17.56272], [5.607909, 2.913203, 1.90308], [5.59987, 2.959871, 9.773833], [5.653717, 3.09376, 17.583715], [2.805645, 0.143611, 5.898201], [2.796606, 0.218813, 13.676985], [-0.032859, 2.941941, 5.89668], [0.004829, 3.018139, 13.675838], [-0.015922, 3.070799, 21.67418], [1.507865, 1.659003, 23.37838], [1.418726, 1.73084, 31.122597], [1.342529, 1.757851, 38.920062], [4.230709, 1.696275, 23.608833], [4.188024, 1.729788, 31.316511], [4.115798, 1.710873, 39.084358], [4.177046, 1.40374, 0.118475], [1.443649, 4.501288, 23.305034], [1.419758, 4.562396, 31.128305], [1.388912, 4.588866, 38.916736], [4.207452, 4.58515, 23.528672], [4.189056, 4.561345, 31.322219], [4.155313, 4.554504, 39.085195], [4.148724, 4.226358, 0.099499], [0.177675, 0.300114, 25.383438], [0.141607, 0.34962, 33.167783], [0.09067, 0.367665, 40.954036], [2.788985, 3.165593, 25.38156], [2.673572, 3.142089, 33.167783], [2.61161, 3.154727, 40.953891], [1.475073, 1.719684, 27.417107], [1.418726, 1.730841, 35.212969], [1.34826, 1.748462, 42.984027], [4.239717, 1.710055, 27.224065], [4.188024, 1.729789, 35.019055], [4.119831, 1.71007, 42.810759], [1.480717, 4.563425, 27.440487], [1.419758, 4.562396, 35.207262], [1.383152, 4.590879, 42.995887], [4.245586, 4.552687, 27.249754], [4.189056, 4.561345, 35.013348], [4.149658, 4.564617, 42.817552], [5.42819, 0.46756, 21.462342], [5.482812, 0.346905, 29.279387], [5.466175, 0.341565, 37.058534], [5.424521, 0.362362, 44.849084], [2.990399, 3.134862, 29.275812], [2.93421, 3.150096, 37.058534], [2.85652, 3.138452, 44.848753], [-0.106944, 0.330075, 23.479017], [0.003391, 0.345593, 31.222408], [0.087923, 0.328616, 38.993798], [2.656708, 3.09835, 23.431188], [2.803891, 3.146092, 31.222408], [2.927029, 3.136566, 39.01589], [2.900724, 2.810824, 0.085557], [-0.093056, 0.332367, 27.325155], [0.003391, 0.345593, 35.113159], [0.090183, 0.322914, 42.891848], [2.663509, 3.139671, 27.336078], [2.803891, 3.146092, 35.113159], [2.96099, 3.132019, 42.926639], [2.721104, 0.323041, 25.400189], [2.796143, 0.346244, 33.167783], [2.88029, 0.320599, 40.952188], [5.359434, 3.135026, 25.352742], [5.582859, 3.146641, 33.167783], [5.794681, 3.085162, 40.944667], [2.796276, 0.227419, 21.605566], [2.768599, 0.344044, 29.290494], [2.811639, 0.344942, 37.058534], [2.87599, 0.33507, 44.841496], [-0.092477, 3.139424, 29.279863], [0.024923, 3.145543, 37.058534], [0.226847, 3.121082, 44.81525]]}}, "run_times": ["r²SCAN relaxation of a strained layer in the DFT code, 4 runs (20 atoms): 33 to 89 s each on 16 vCPUs (AMD EPYC, Intel Xeon).", "r²SCAN bands and permittivity of a strained layer in the DFT code, 2 runs (20 atoms): 109 to 314 s each on 16 vCPUs (AMD EPYC, Intel Xeon).", "r²SCAN, HSE06, dielectric-dependent hybrid and spin–orbit levels of a strained layer in the DFT code, 2 runs (20 atoms): 218 to 348 s each on 16 vCPUs (AMD EPYC, Intel Xeon).", "r²SCAN relaxation of the superlattice (120 atoms): 543 s on 16 vCPUs (Intel Xeon)."]}